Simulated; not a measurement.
{"formula": "PbCd2F6", "space_group": "C2/m", "property": "effective masses", "method": {"name": "r²SCAN without spin–orbit coupling or phonons, as the bare bands' conductivity masses, averaged over each edge's carriers at 300 K", "program": "The DFT code and BoltzTraP2 26.3.1", "known_error": "In our tests against HSE06 with spin–orbit coupling, r²SCAN's mean masses were 8% off for the electrons of 12 semiconductors and 13% off for the holes of nine, which were mostly too light."}, "notes": ["A carrier's mass is the harmonic mean over directions.", "The distance to the next band is the least at one k-point, among the states within 0.1 eV of the edge.", "Spin–orbit coupling on its heavy atoms can change the masses markedly.", "Values are capped at 50 mₑ. A heavier mass is only rough, and the interpolation's noise can make it far too light.", "Coordinates of k are in the reciprocal axes of the conventional cell.", "The remaining notes are on the crystal's structure and ground state.", "Without spin–orbit coupling, the gap in r²SCAN of a halide of Tl or Pb is typically about 10% too narrow."], "structure": {"cell": {"a": 11.454, "b": 4.214, "c": 7.635, "beta": 121.12}, "sites": [["Pb", "2a", 0, 0, 0], ["Cd", "4i", 0.1774, 0, 0.6128], ["F", "4i", 0.0166, 0, 0.6901], ["F", "4i", 0.2569, 0, 0.3849], ["F", "4i", 0.359, 0, 0.9157]], "relaxed_in": "r²SCAN", "starting_structure": "a calculated one from the Alexandria database"}, "values": {"electron_mass_mₑ": 0.77, "electron_masses_by_direction_mₑ": {"at 4° from a": 0.68, "along b": 0.81, "at 4° from the normal to the ab plane": 0.85}, "electron_density_of_states_mass_mₑ": 0.76, "effective_density_of_conduction_states_at_300_K_per_cm3": 1.7e+19, "conduction_bottom_at": "zone-boundary point k = (0, 0, 0.5)", "distance_to_the_next_conduction_band_eV": 1.82, "hole_mass_mₑ": 1.8, "hole_masses_by_direction_mₑ": {"along b": 1.1, "along c": 1.5, "normal to the bc plane": "over 50"}, "hole_density_of_states_mass_mₑ": 4.8, "effective_density_of_valence_states_at_300_K_per_cm3": 2.6e+20, "valence_top_at": "zone-boundary point k = (0.5, 0.5, −0.5)", "distance_to_the_next_valence_band_eV": 1.09}, "ground_state": {"method": "r²SCAN", "program": "dft", "energy_above_hull_meV_per_atom": 66, "magnetic_order": "none"}, "notes_on_the_results": {"notes": ["Holes, whose edge lies at the zone-boundary point k = (0.5, 0.5, −0.5): 1.07 mₑ along b, 1.46 along c and 160 normal to the bc plane, with a harmonic mean of 1.84. Their density-of-states mass, with all bands and valleys, is 4.76 mₑ. At the edge's own wavevector, the next band lies 1.37 eV lower. Among the states within 0.1 eV of the edge, that vertical distance falls to about 1.09 eV."]}, "run_times": {"this_property": ["r²SCAN single point with band energies, 2 runs (9 atoms, 60 k-points): 8 s (bands at 1 k-point) and 21 s (bands at 106 k-points) on 4 vCPUs (Intel Xeon).", "r²SCAN single point with band energies, 4 runs (9 atoms, 60 k-points): from 8 s (bands at 264 k-points) to 21 s (bands at 295 k-points) on 16 vCPUs (Intel Xeon), summing to 53 s.", "BoltzTraP2, band interpolation and Boltzmann transport (9 atoms, 2 bands, 625 irreducible k-points): 9 s on 4 vCPUs (AMD EPYC).", "Together these used 17 vCPU-minutes."]}}